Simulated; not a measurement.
{"formula": "Zn2Sn3O8", "space_group": "P6_3mc", "property": "elastic stiffness", "method": {"name": "r²SCAN, from the stresses under strains of about 1% with the atoms relaxed, at 0 K", "program": "dft", "known_error": "In our tests of r²SCAN on semiconductors and insulators without moments, the bulk modulus was typically 6% from the measured one (167 crystals), and the shear modulus 4%, mostly too high (57)."}, "notes": ["The constants are the independent ones, in Voigt's notation, with x along a and y in the plane of a and b.", "The first three moduli are a polycrystal's, as Hill's means of Reuss's and Voigt's bounds, and they give the sound speeds and the Debye temperature. The hydrostatic bulk modulus is a single crystal's, in the limit of zero pressure. The minimum conductivity is Cahill's estimate of what vibrations alone would carry in the same solid fully disordered, at high temperature, and isn't the crystal's.", "An elastically stable crystal can still have unstable vibrations.", "The values leave out spin–orbit coupling.", "The remaining notes are on the crystal's structure and ground state.", "The gap of an oxide of Zn, Cd, In or tetravalent Sn in r²SCAN is often half the real one."], "caution": "The crystal's structure or ground state is in some doubt; see the notes after the results.", "values": {"bulk_modulus_GPa": 141, "shear_modulus_GPa": 53.6, "young_modulus_GPa": 143, "poisson_ratio": 0.33, "elastically_stable": true, "elastic_constants_GPa": {"C11": 307, "C12": 131, "C13": 85.0, "C33": 153, "C44": 29.6}, "density_g_per_cm3": 6.49, "hydrostatic_bulk_modulus_GPa": 130, "bulk_modulus_bounds_GPa": [130, 152], "shear_modulus_bounds_GPa": [46.6, 60.7], "universal_anisotropy_index": 1.7, "bulk_over_shear_modulus": 2.63, "young_moduli_along_x_y_z_GPa": [234, 234, 120], "linear_compressibilities_along_x_y_z_per_TPa": [1.3, 1.3, 5.08], "longitudinal_sound_speed_km_per_s": 5.73, "transverse_sound_speed_km_per_s": 2.88, "mean_sound_speed_km_per_s": 3.23, "debye_temperature_K": 418, "minimum_lattice_thermal_conductivity_W_per_m_K": 1.2}, "structure": {"cell": {"a": 6.249, "c": 9.31}, "sites": [["Zn", "2b", "1/3", "2/3", 0], ["Zn", "2b", "1/3", "2/3", 0.3648], ["Sn", "6c", 0.1641, 0.8359, 0.6609], ["O", "2a", 0, 0, 0.0473], ["O", "2b", "1/3", "2/3", 0.7789], ["O", "6c", 0.1661, 0.8339, 0.267], ["O", "6c", 0.484, 0.516, 0.5357]], "relaxed_in": "r²SCAN", "starting_structure": "a calculated one from the Materials Project"}, "ground_state": {"method": "r²SCAN", "program": "dft", "energy_above_hull_meV_per_atom": 84, "magnetic_order": "none"}, "notes_on_the_results": {"notes": ["The remaining notes are on the crystal's structure and ground state.", "Learned potentials relaxed some other structures of this formula and put them higher, and DFT didn't calculate them, so one may still be lower."]}, "run_times": {"this_property": ["r²SCAN relaxation in a fixed cell for the elastic constants, 5 runs (26 atoms, 100 k-points): from 16 s (4 steps) to 46 s (5 steps) on 16 vCPUs (AMD EPYC), summing to 2.4 min."]}}